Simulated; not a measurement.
{"formula": "Sm2Mo2O7", "space_group": "I4_1/a", "property": "Bader charges", "method": {"name": "r²SCAN+U (U = 2.7 eV on Mo), with Bader's analysis of the density", "program": "our DFT code", "known_error": "In our tests on ten compounds of lanthanides with 4f in the core, our DFT code's charge on the lanthanide was 0.03 to 0.08 e higher than VASP's, and no other element's differed by more."}, "notes": ["Sites are numbered by element in the order of the structure's list, and are given only where an element's atoms differ by 0.05 e or more.", "A Bader charge is not an oxidation state: in a salt it's usually smaller, and in an alloy it also counts how the atoms share the space.", "Our own script averages the atoms' charges, and gives any maximum of the density on a bond between two like atoms of a non-metal or metalloid to those atoms.", "The remaining notes are on the crystal's structure and ground state.", "Sm is calculated as trivalent, with its 4f electrons held in the core, so their moment and levels are left out. Its PAW file is pslibrary's, regenerated with an added f projector that was set by agreement with VASP.", "Sm's empty 4f level may really lie below the conduction band, and narrow the gap.", "The gap in r²SCAN+U may be too narrow, but a U on Mo or W can also open a gap in a crystal that is really a metal.", "r²SCAN+U can choose the wrong magnetic order, or give one to a crystal that really has none.", "With a U, an order of the d orbitals can distort a crystal far more than it really does."], "structure": {"origin_choice": 2, "cell": {"a": 7.381, "c": 10.414}, "sites": [["Sm", "8c", 0, 0, 0], ["Mo", "8d", 0, 0, 0.5], ["O", "4a", 0, 0.25, 0.125], ["O", "8e", 0, 0.25, 0.4164], ["O", "16f", 0.2081, 0.0383, 0.6322]], "relaxed_in": "r²SCAN+U (U = 2.7 eV on Mo)", "starting_structure": "a calculated one from the Materials Project"}, "values": {"mean_charges_e": {"Sm": 2.23, "Mo": 2.37, "O": -1.32}, "charges_of_unlike_sites_e": {"O1": -1.42, "O2": -1.3, "O3": -1.3}, "mean_basin_volumes_Å3": {"Sm": 14.9, "Mo": 10.9, "O": 12.9}}, "ground_state": {"method": "r²SCAN+U", "program": "our DFT code", "energy_above_hull_meV_per_atom": 0, "magnetic_order_without_4f_moments": "ferromagnetic"}, "notes_on_the_results": {"notes": ["The remaining notes are on the crystal's structure and ground state.", "The crystal's relaxation began in space group Fd-3m with 22 atoms in the primitive cell, and didn't keep that symmetry.", "The gap depends on the magnetic order: on the k-points of the final runs in r²SCAN+U, an order with opposed spins at +13.8 meV per Mo has a gap about 0.3 eV wider than the given order's."]}, "run_times": {"this_property": ["Our DFT code, r²SCAN+U single point with Bader charges (22 atoms, 128 k-points, spin-polarised): 26 s on 16 vCPUs (AMD EPYC)."]}}